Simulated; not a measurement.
{"formula": "C14H17N5OS2Zn", "space_group": "P-1", "property": "refractive index and optical absorption", "method": {"name": "r²SCAN+rVV10 by independent particles, moved to HSE06's gap, without excitons, local fields, phonons or spin–orbit coupling", "program": "dft", "known_error": "In our tests on three crystals of molecules or rare-gas atoms the refractive index was 6 to 9% too high, partly because their relaxed cells are denser than the measured ones."}, "notes": ["Local fields, which are strong in a molecule or a molecular ion, would lower the index most along its bonds, and can halve the birefringence, though they hardly changed a carbonate's.", "The onsets rest on HSE06's gap, which is too narrow in such crystals, and leave out excitons, which lower a real edge and so take back much of that error, or reverse it. In our two tests, that gap lay 0.3 and 0.4 eV above the measured edge of absorption.", "Coordinates of k are in the reciprocal axes of the conventional cell.", "The remaining notes are on the crystal's structure and ground state.", "In a crystal of molecules, the gap in r²SCAN+rVV10 was typically 35 to 45% narrower than by G₀W₀ in our tests."], "structure": {"cell": {"a": 8.028, "b": 8.349, "c": 13.184, "alpha": 100.88, "beta": 103.4, "gamma": 99.57}, "sites": [["Zn", "2i", 0.1273, 0.1479, 0.2628], ["C", "2i", 0.0658, 0.2508, 0.038], ["C", "2i", 0.076, 0.4786, 0.1838], ["C", "2i", 0.1222, 0.5633, 0.8497], ["C", "2i", 0.1327, 0.7789, 0.9919], ["C", "2i", 0.1471, 0.8763, 0.4126], ["C", "2i", 0.1909, 0.3708, 0.4876], ["C", "2i", 0.2358, 0.0983, 0.8352], ["C", "2i", 0.2267, 0.7683, 0.466], ["C", "2i", 0.3376, 0.3816, 0.1752], ["C", "2i", 0.3818, 0.9411, 0.3444], ["C", "2i", 0.3895, 0.7454, 0.4547], ["C", "2i", 0.4242, 0.233, 0.1667], ["C", "2i", 0.4573, 0.0439, 0.2808], ["C", "2i", 0.469, 0.8329, 0.3924], ["O", "2i", 0.189, 0.6287, 0.9623], ["N", "2i", 0.1024, -0.0019, 0.7973], ["N", "2i", 0.1452, 0.328, 0.154], ["N", "2i", 0.1576, 0.3153, 0.3943], ["N", "2i", 0.223, 0.9611, 0.3536], ["N", "2i", 0.3616, 0.1272, 0.2309], ["H", "2i", 0.0175, 0.8938, 0.4164], ["H", "2i", 0.1045, 0.1319, 0.0178], ["H", "2i", 0.1175, 0.3334, -0.0084], ["H", "2i", 0.1248, 0.5742, 0.1444], ["H", "2i", 0.1239, 0.5263, 0.2707], ["H", "2i", 0.1734, 0.4516, 0.8299], ["H", "2i", 0.17, 0.6551, 0.8073], ["H", "2i", 0.1889, 0.8726, 0.9538], ["H", "2i", 0.1612, 0.7023, 0.514], ["H", "2i", 0.1848, 0.8239, 0.0789], ["H", "2i", 0.3698, 0.4566, 0.1196], ["H", "2i", 0.3896, 0.1606, 0.0833], ["H", "2i", 0.388, 0.4603, 0.2568], ["H", "2i", 0.4052, 0.1834, 0.6197], ["H", "2i", 0.4537, 0.6604, 0.4942], ["H", "2i", 0.4069, 0.9511, 0.7208], ["H", "2i", 0.433, 0.7245, 0.8074], ["S", "2i", 0.2356, 0.4495, 0.6147], ["S", "2i", 0.4207, 0.2298, 0.8896]], "relaxed_in": "r²SCAN+rVV10", "starting_structure": "a measured one from the Crystallography Open Database"}, "values": {"refractive_index_at_long_wavelengths": 1.78, "electronic_permittivity": 3.18, "refractive_index_at_589_nm": 1.84, "refractive_index_at_589_nm_by_polarisation": {"at 31° from b": 1.76, "at 42° from a": 1.84, "at 26° from c": 1.91}, "birefringence_at_long_wavelengths": 0.125, "birefringence_at_589_nm": 0.154, "abbe_number": 16, "onset_of_direct_absorption_at_1_per_μm_eV": 3.24, "onset_above_band_gap_eV": 0.0, "onset_of_direct_absorption_at_10_per_μm_eV": 3.35, "direct_absorption_at_589_nm_per_μm": 0, "efficiency_of_an_ideal_solar_cell_0.5_μm_thick_by_direct_absorption_percent": 2.4}, "ground_state": {"method": "r²SCAN+rVV10", "program": "dft", "energy_above_hull_meV_per_atom": 232, "magnetic_order": "none"}, "notes_on_the_results": {"notes": ["Every transition is moved up by 0.84 eV, which makes the least direct gap 3.24 eV, as in HSE06. That is also its band gap.", "The transition across r²SCAN+rVV10's least direct gap, at the zone-boundary point k = (−0.5, 0.5, 0.5), is weak: its Kane energy 2|p|²/m is 0.03 eV, as a mean over polarisations. The first transition at that point whose mean Kane energy is 1 eV or more lies 1.43 eV higher.", "The polarisations' onsets lie close together: their spread, from where one reaches 1 per μm to where all do, is 0.03 eV.", "Up to 10 eV, the mean ε₂, smoothed by 0.1 eV, has peaks of 1.3 at 3.5 eV, 3.5 at 4.7 eV, 6.0 at 6.5 eV and 1.3 at 8.3 eV.", "The remaining notes are on the crystal's structure and ground state.", "Its volume ends 7% smaller than in the measured structure from which it began. The calculation leaves out thermal and zero-point expansion."]}, "run_times": {"this_property": ["HSE06 single point with band energies (80 atoms, 12 k-points, bands at 6 k-points): 43 s on 32 vCPUs (Intel Xeon).", "r²SCAN+rVV10 single point with independent-particle optics (80 atoms, 24 k-points, 324 bands, k·p interpolation between the k-points): 73 s on 16 vCPUs (Intel Xeon).", "r²SCAN+rVV10 single point with independent-particle optics (80 atoms, 24 k-points, 1 k-point for the optics, 104 empty bands): 56 s on 16 vCPUs (Intel Xeon).", "Together these used 57 vCPU-minutes."]}}